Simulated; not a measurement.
{"formula": "PdF4", "space_group": "Fdd2", "property": "point defect", "of": {"defect": "O on F's site", "site": ["F", "16b", 0.1144, 0.0915, 0.2589]}, "method": {"name": "r²SCAN supercell at one k-point, searched from several starting structures in PBEsol, corrected for its size, and set against HSE06's band edges", "program": "VASP 6.6.1, with our DFT code for the band edges and the permittivity, and pydefect 0.10.1 for the correction", "known_error": "Twenty-four acceptors' levels were 0.26 eV from measured ones on average, and mostly too deep; formation energies were 0.5 eV off for Schottky and Frenkel pairs, nearly all in halides, and a like calculation of neutral oxygen vacancies was 0.8 eV off."}, "notes": ["Charges from +1 to −1 were calculated, in a supercell of 80 atoms whose images lie 10.8 Å apart. There, at one mean-value k-point, away from Γ, VASP relaxed nine defect structures with PBEsol, and then, with r²SCAN, the best at each charge that the defect held. A relaxation stops, often at its first step in the second functional, once it is predicted to gain under 4 meV more in the first or 8 meV in the second, and that gain is counted. One that runs out of steps may have up to 50 meV left. The size correction (after Kumagai and Oba) uses a static permittivity of 3.6 to 5.6 by axis. Of two sites it is on the one that is lowest at a charge of −1, by 1.02 eV in PBEsol. Its other charges were started only there, and on another site its levels may differ.", "The remaining notes are on the crystal's structure and ground state.", "In our tests on compounds of Rh, Ir, Pd, Pt or Au with oxygen or a halogen, the gap in r²SCAN was typically 30 to 50% narrower than HSE06's, which may itself be too wide."], "caution": "Some of these results are doubtful; see the notes after them.", "values": {"host_band_gap_eV": 2.98, "stable_charges": [1, 0, -1], "transition_levels": [{"charges": "+1/0", "above_valence_band_eV": 0.53, "below_conduction_band_eV": 2.44}, {"charges": "0/-1", "above_valence_band_eV": 2.59, "below_conduction_band_eV": 0.39}], "formation_energy_with_fermi_level_at_valence_band_top_eV": {"+1": 1.76, "0": 2.29, "-1": 4.88}, "formation_energy_with_fermi_level_in_mid_gap_eV": 2.29, "growth_for_these_energies": {"chemical_potentials_from_elements_at_0_K_eV": {"O": -1.1, "F": -0.88}, "in_equilibrium_with": ["O₂ gas at 1000 K and 1 bar", "solid PdF₃ from our own calculations"]}, "unpaired_electrons": {"+1": 0, "0": 1, "-1": 0}, "capture_of_a_carrier": {"charge_before": -1, "captures": "hole", "zero_phonon_line_eV": 2.59, "relaxation_energy_eV": 0.15, "mean_phonon_energy_meV": 58, "huang_rhys_factor": 2.6, "classical_barrier_to_nonradiative_capture_eV": 9.87, "emission_peak_if_radiative_eV": 2.44, "emission_width_at_300_K_eV": 0.25}}, "structure": {"cell": {"a": 9.16, "b": 9.426, "c": 5.794}, "sites": [["Pd", "8a", 0, 0, 0], ["F", "16b", 0.1132, 0.0895, 0.7807], ["F", "16b", 0.1144, 0.0915, 0.2589]], "relaxed_in": "r²SCAN", "starting_structure": "a measured one from the Crystallography Open Database"}, "ground_state": {"method": "r²SCAN", "program": "our DFT code", "energy_above_hull_meV_per_atom": 0, "magnetic_order": "none"}, "notes_on_the_results": {"notes": ["Aligned by the mean electrostatic potential, HSE06's valence-band top lies 1.24 eV below r²SCAN's, and its conduction-band bottom 0.51 eV above r²SCAN's, whose gap is 1.23 eV with the supercell's settings. Unless it is said below, a deep level stays put while those edges move, so its depth changes by that edge's shift.", "At a charge of −1, it has 2 Pd at 1.89 to 1.94 Å, where F had 2 Pd at 1.94 to 2.02 Å. At a charge of 0, with one unpaired electron and 70% of the atoms' spin on one O, it has 2 Pd at 1.89 to 1.94 Å, where F had 2 Pd at 1.94 to 2.02 Å. At a charge of +1, it has 2 Pd at 1.86 to 1.91 Å, where F had 2 Pd at 1.94 to 2.02 Å.", "By these energies the crystal can't form from F₂ at 1000 K and 1 bar (−1.09 eV for F), so the growth that needs the least of that gas is taken, whether or not it is the best.", "At a charge of −1 the defect can capture a hole from the valence-band top, which frees 2.59 eV. The atoms then move, by 0.8 amu^½ Å in mass-weighted distance, and give 0.15 eV to phonons, so the emission peaks at 2.44 eV. Of that relaxation, 0.07 eV is the correction for the cell's size, mostly for the ions' polarisation beyond it. The motion and its forces are only those within the cell. By the forces that set off that motion, the phonons' mean energy is 58 meV, and so the Huang–Rhys factor is 2.6. That makes the band 0.22 eV wide at half its height in the cold, and 0.25 eV at 300 K. The two states' parabolas cross 9.9 eV up, which is the classical barrier to capture without light. Any error in HSE06's gap passes into these energies. Stiff modes rule the phonons' mean energy, so the Huang–Rhys factor is a lower bound. In our tests in GaN, this method's emission peaks were 0.15 to 0.9 eV too low.", "The level (+1/0) lies inside r²SCAN's own valence band, and would leave the gap if it moved with that edge to HSE06's. The level (0/−1) lies inside r²SCAN's own conduction band, and would leave the gap if it moved with that edge to HSE06's. Only the nearest neighbours are listed, so longer bonds may be left out. In such a compound of Pd, HSE06's gap may be too wide as well as too narrow, and the levels' depths err with it. The edges' error also passes into the formation energies of charged states, and of those with a shallow or localised carrier."]}, "run_times": {"this_property": ["Our DFT code, r²SCAN single point (10 atoms, 72 k-points): 7 s on 4 vCPUs (AMD EPYC).", "Our DFT code, HSE06 single point with band energies (10 atoms, 5×5×5 k-mesh, bands at 3 k-points): 62 s on 16 vCPUs (AMD EPYC).", "Our DFT code, r²SCAN single point with band energies (10 atoms, 189 k-points, bands at 4 k-points): 12 s on 4 vCPUs (AMD EPYC).", "Our DFT code, r²SCAN DFPT Γ-point phonons, permittivity and Born charges with their ground state (10 atoms, 6×6×6 k-mesh, further k-points of its own for the field's response): 29 s on 16 vCPUs (AMD EPYC).", "pydefect, finite-size charge corrections, 10 runs: 2 s each on 4 vCPUs, summing to 20 s.", "Its runs, timed or not, include those on the perfect crystal, and any on an element, but not those behind its hull of competing phases."]}}